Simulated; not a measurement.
{"step": "TiF4* + AlCl2* → AlCl2F* + TiF3*", "face": "γ-TiAl(110)", "about": "Part of a network of reactions for the thermal atomic layer deposition of TiAl on itself. The slab was cut from the crystal at rev-vdW-DF2's lattice (a = 2.808, c = 4.064 Å), and is 8.4 Å thick, with its lowest 57% of atoms held and Al outermost. Its indices are those of the usual four-atom cell, whose a is √2 times that one. In rev-vdW-DF2 it had the lowest surface energy, by only 1 to 3%, of 8 endings of 5 low-index faces that aren't polar, each in its smallest cell, at chemical potentials midway between those of the film's equilibria with its two neighbouring solids. In rev-vdW-DF2's tests of this slab with Cl, CO and an adatom, a finer k-mesh than the energies' moved an energy of adsorption by up to 0.02 eV (1.3%), a wider cell (where the site was the same) by 0.02 eV (1.4%), and more held layers by 0.09 eV (6.0%), where the percentages are of those energies' mean size. The film is taken to be this form of the crystal, though it may grow in another, or be amorphous. The clean slab has no moment in rev-vdW-DF2, but r²SCAN+rVV10 has a magnetic state that is 5 meV an atom lower, which isn't used.", "method": "Plane-wave PAW DFT in our DFT code. rev-vdW-DF2 made the structures and vibrations, from starts that learned potentials proposed, and r²SCAN+rVV10, optB88-vdW and RPBE are single points on those structures. optB88-vdW is close kin to rev-vdW-DF2, so their agreement shows little, and RPBE has no dispersion, so it binds large fragments too weakly. A star marks what is adsorbed. Each fragment is alone in its cell on a clean face, where a film that grows is crowded and rough. Energies are electronic, with no zero-point energy unless they say so. The slab is Al48Ti36, with its lowest 48 atoms held, in a cell of 1.37 nm² by 25 Å, with a dipole correction. Its k-mesh is 2×2 shifted for structures and 3×3 for energies, which are extrapolated from a Gaussian smearing of 0.2 eV. Each energy had a search for lower electronic states. rev-vdW-DF2's also tested for a magnet, and the other methods have spin only where it found one. Wavenumbers are with the slab held still, so by the reduced mass the stretch of a bond to one of its atoms is too low, by up to about half where that atom is much the lighter. Reactants and products are each at their lowest found, and apart, from runs that aren't among those timed here. For a metal complex that any cycle doses, a whole silane, H2, O2, O3 and N2O, that is only among the forms in which it lands from the gas. Atoms count as bonded within 1.22 times the sum of their covalent radii plus 0.1 Å, and hollows of different stacking aren't told apart.", "search": "The learned potential PET-MAD began 18 scans and 40 guesses with the bonds half made, and refined the lowest, which it also tried at 24 other places. Another learned potential climbed from 32 copies of the lowest tops. DFT tried 3 of the lowest paths, and a lower one may exist. Moves between sites and conformers are taken to be faster than the step. One calculator jumped between all these structures, which is the likely cause of any warning on its trajectory's energy.", "known_errors": ["Against 15 barriers of small molecules on Ru, Rh, Ir and NiAl, derived from measurements (three are those of functionals that match molecular beams, one of them RPBE), the mean absolute error was 0.41 eV (46% of the mean size) in rev-vdW-DF2, 0.50 (55%) in r²SCAN+rVV10, 0.35 (39%) in optB88-vdW and 0.16 (18%) in RPBE. On average rev-vdW-DF2 put the 7 from the gas 0.56 eV (77%) too low, the 5 splittings on the surface 0.29 eV (31%) too low and the 3 recombinations 0.28 eV (22%) too high. In rev-vdW-DF2, 29 differences between them of over 0.2 eV (0.87 on average) were 58% off, and 86% had the right sign. So rev-vdW-DF2 missed our pass mark (0.2 eV and 25%, with differences under 50% off and 85% right in sign). RPBE met it. Trends between faces are barely tested. No measured case had a halogen, a precursor or a large ligand, or was on Mo or a silicide.", "In all 26 whole reactions that were checked against tabulated enthalpies (of metal halides, carbonyls and RuO₄), all four methods put the way from the gaseous precursor to the film too far uphill, by a mean 1.6 to 1.9 eV a molecule (47% to 57% of the mean size). Their spread doesn't show this error, and how it's shared among the steps is unknown.", "A random 162 steps were searched again on PET-MAD alone, about three times as hard and from another seed. In rev-vdW-DF2 its top was over 0.1 eV lower (about 14% of a typical barrier) in 24, and that much higher in 11. Only 10 of the lower ones were converged saddles that lead to the products, and those were at most 0.5 eV lower.", "As a test of the program alone, VASP made r²SCAN+rVV10 single points on the same structures for 1099 steps of smaller fragments without spin. Its barriers differed from our DFT code's by a mean 0.004 eV (0.6% of their mean size), and by at most 0.03."], "outcome": "The top is a saddle that was converged on DFT's forces, with a negative curvature along its mode. DFT relaxations from its two sides gave the structures before and after it. Those could stop at 0.05 eV/Å, so either may be a shelf and no true minimum.", "top_above_the_reactants_eV": {"rev-vdW-DF2": 0.55, "r²SCAN+rVV10": 0.57, "optB88-vdW": 0.53, "RPBE": 0.59, "range": "0.06 eV, 11% of their mean size (0.04 eV without RPBE)"}, "reaction_energy_eV": {"rev-vdW-DF2": 0.47, "r²SCAN+rVV10": 0.52, "optB88-vdW": 0.46, "RPBE": 0.41, "range": "0.11 eV, 24% of their mean size (0.06 eV without RPBE)", "signs": "agree"}, "rates": {"about": "By transition-state theory, at kT/h over the highest in free energy of the top and the two sides, with no tunnelling, diffusion or count of equivalent paths. Where two fragments meet, a constant is per site, and is to be multiplied by both coverages. The adsorbate's atoms vibrate harmonically on a rigid slab, with imaginary modes and those under 50 cm⁻¹ raised to that, which understates the entropy of what is loosely bound.", "°C": [200, 300, 400], "forward": {"rev-vdW-DF2_zero_point_change_to_the_top_eV": -0.02, "rev-vdW-DF2_prefactor_over_the_top_at_300_°C_per_s": "4.0e+12", "log10_rate_constant_per_s": {"rev-vdW-DF2": [7.0, 8.0, 8.7], "r²SCAN+rVV10": [6.7, 7.8, 8.5], "optB88-vdW": [7.1, 8.1, 8.8], "RPBE": [6.5, 7.6, 8.4], "range": [0.6, 0.5, 0.4], "range_without_RPBE": [0.4, 0.3, 0.3]}}, "backward": {"rev-vdW-DF2_zero_point_change_to_the_top_eV": -0.01, "rev-vdW-DF2_prefactor_over_the_top_at_300_°C_per_s": "3.9e+12", "log10_rate_constant_per_s": {"rev-vdW-DF2": [11.9, 12.0, 12.1], "r²SCAN+rVV10": [12.2, 12.3, 12.3], "optB88-vdW": [11.9, 12.1, 12.2], "RPBE": [10.8, 11.2, 11.4], "range": [1.4, 1.1, 0.9], "range_without_RPBE": [0.3, 0.3, 0.2]}}}, "in_rev-vdW-DF2": {"apart": {"TiF4*": "Ti to 4 Al and 1 Ti; F to 1 Al (×4)", "AlCl2*": "Al to 4 Al and 1 Ti; Cl to 1 Al (×2)", "AlCl2F*": "Al to 4 Al and 1 Ti; Cl to 1 Al (×2); F to 1 Al", "TiF3*": "Ti to 4 Al and 1 Ti; F to 1 Al (×3)"}, "along_the_path": {"before": {"eV_against_the_top_on_the_structures_mesh": -0.51, "parting_Ti1–F2_Å": 1.99, "forming_F2–Al6_Å": 3.22, "bonded": "Ti to 4 Al and 1 Ti; F to 1 Al (×4); Al to 4 Al and 1 Ti; Cl to 1 Al"}, "top": {"eV_against_the_top_on_the_structures_mesh": 0.0, "parting_Ti1–F2_Å": 2.64, "forming_F2–Al6_Å": 2.02, "bonded": "Ti to 4 Al and 1 Ti; F to 1 Al (×4); Al to 3 Al and 1 Ti; Cl to 1 Al (×2)"}, "after": {"eV_against_the_top_on_the_structures_mesh": -0.02, "parting_Ti1–F2_Å": 3.1, "forming_F2–Al6_Å": 1.87, "bonded": "Ti to 4 Al and 1 Ti; F to 1 Al (×4); Al to 4 Al and 1 Ti; Cl to 1 Al (×2)"}}, "at_the_top": {"bonds_to_the_slab_Å": {"Ti1–Ti(s)": [2.64], "Ti1–Al(s)": [2.82, 2.82, 2.84, 2.87], "F2–Al(s)": [1.9], "F3–Al(s)": [1.87], "F4–Al(s)": [1.88], "F5–Al(s)": [1.9], "Al6–Al(s)": [2.64, 2.83, 2.93], "Al6–Ti(s)": [2.7], "Cl7–Al(s)": [2.56], "Cl8–Al(s)": [2.79]}, "own_bonds_Å": {"Ti1–F3": 1.97, "Ti1–F4": 1.97, "Ti1–F5": 1.98, "F2–Al6": 2.02, "Al6–Cl7": 2.26, "Al6–Cl8": 2.2}, "bader_charge_e": -2.68, "bader_charges_e": {"Ti1": 1.19, "F2": -0.95, "F3": -0.84, "F4": -0.84, "F5": -0.85, "Al6": 1.29, "Cl7": -0.85, "Cl8": -0.83}, "work_function_eV": {"clean": 4.29, "with_it": 4.73}, "d_band_centre_of_the_bonded_atoms_when_clean_eV": 1.13, "largest_move_of_a_slab_atom_Å": 0.16, "wavenumbers_cm-1": "86i 43 77 83 112 117 123 138 147 165 170 195 202 209 248 275 297 320 359 378 431 443 448 488", "structure_Å": "Ti1 0.00 0.00 1.41; F2 2.18 -1.44 1.79; F3 -1.44 1.26 1.87; F4 1.51 1.18 1.87; F5 -1.31 -1.40 1.90; Al6 3.78 -2.61 1.43; Cl7 2.69 -4.26 2.52; Cl8 5.30 -1.73 2.75; Ti(s) -0.04 -0.05 -1.23; Al(s) 1.98 -1.43 -0.09; Al(s) -2.05 -1.52 0.15; Al(s) 2.07 1.39 0.09; Al(s) -2.09 1.38 0.12; Ti(s) 4.02 -2.85 -1.25; Al(s) 6.13 -1.48 0.10; Al(s) 1.98 -4.31 0.06"}}, "doubts": ["Some of these results are doubtful; see the notes after them."], "notes_on_the_results": {"doubts": ["TiF3* has a moment, but r²SCAN+rVV10 would make the whole slab a magnet. So that method ran without spin, and its energy includes rev-vdW-DF2's change with spin, of -0.01 eV.", "TiF3* has a moment in RPBE that differs from rev-vdW-DF2's by over 2 μB, so that energy may include the slab's own magnetism."]}, "run_times": ["a search for a fragment's poses with the learned potential PET-MAD (89 atoms): 943 s on 16 vCPUs (AMD EPYC).", "a search for a step's saddles with the learned potential PET-MAD (92 atoms): 1,148 s on 16 vCPUs (Intel Xeon).", "rev-vdW-DF2 search for a saddle and its ends in our DFT code, with the learned potential PET-MAD choosing the steps, 2 runs (92 atoms): 428 to 498 s each on 16 vCPUs (AMD EPYC).", "rev-vdW-DF2 relaxation of a slab in our DFT code (84 atoms): 24 s on 16 vCPUs (AMD EPYC).", "rev-vdW-DF2 single point on a slab in our DFT code, with a search for lower electronic states, 3 runs (84 to 92 atoms): 22 to 260 s each on 16 vCPUs (AMD EPYC).", "r²SCAN+rVV10 single point on a slab in our DFT code, with a search for lower electronic states, 2 runs (84 to 92 atoms): 85 to 180 s each on 16 vCPUs (AMD EPYC).", "optB88-vdW single point on a slab in our DFT code, with a search for lower electronic states, 2 runs (84 to 92 atoms): 35 to 80 s each on 16 vCPUs (AMD EPYC).", "RPBE single point on a slab in our DFT code, with a search for lower electronic states, 2 runs (84 to 92 atoms): 26 to 45 s each on 16 vCPUs (AMD EPYC, Intel Xeon).", "searches for saddles and their ends with a learned potential, and not DFT (92 atoms): 29 s on one shared H100.", "rev-vdW-DF2 force constants of an adsorbate by finite differences in our DFT code, 2 runs (92 atoms): 268 to 354 s each on 16 vCPUs (AMD EPYC)."]}